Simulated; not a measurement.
{"formula": "YNiAu", "space_group": "C2/m", "property": "optical response and colour of a metal", "method": {"name": "r²SCAN", "program": "dft", "known_error": "In our tests on 21 metals, its reflectance near 633 nm missed the measured one by 4 percentage points in the median, but by 19 to 28 in copper, TiN and AuAl₂, and in an earlier test by 38 in VN."}, "notes": ["The spectrum is that of independent particles, without local fields or spin–orbit coupling. The free electrons' damping isn't calculated, but taken as 0.1 eV. The transitions between bands are smeared by 0.1 eV, and their lifetimes, which would smooth peaks and dips, are left out.", "A reflectance is a flat surface's at normal incidence, and the colour is that of its mirror reflection in daylight. They and ε are means over polarisations. The film is free-standing and has that mean ε, and the sunlight is AM1.5G. The sphere is far smaller than the wavelength, and a value for a range is a mean over photon energy.", "r²SCAN puts the filled d bands of Au too high, so any transitions from them begin too low, in a true metal by some tenths of an eV.", "The lowest plasmon is taken as the first energy at which ε₁ rises through zero with an ε₂ under 2, or under 5 if that zero is sharp. The strongest peak of energy loss can lie far higher. Over 8 eV ε₁ often grazes zero, so the plasmon can be many eV wide, and another zero could have counted. Its energy hasn't been tested against measurement."], "structure": {"cell": {"a": 9.89, "b": 4.034, "c": 6.91, "beta": 125.55}, "sites": [["Y", "4i", 0.0597, 0, 0.3068], ["Ni", "4i", 0.3658, 0, 0.3323], ["Au", "4i", 0.3204, 0, 0.9018]], "relaxed_in": "r²SCAN", "starting_structure": "a calculated one from the Alexandria database"}, "values": {"unscreened_plasma_energy_of_free_electrons_eV": 3.84, "least_unscreened_plasma_energy_over_polarisations_eV": 2.82, "polarisation_of_plasmon_and_onset": "in the direction in which the crystal conducts best", "lowest_plasmon_eV": 10.55, "interband_onset_eV": null, "reflectance_percent": {"450 nm": 54, "550 nm": 56, "633 nm": 57, "650 nm": 58}, "permittivity_at_633_nm": {"ε1": -2.8, "ε2": 21}, "interband_ε2": {"0.5 eV": 50, "0.75 eV": 34, "1 eV": 29, "1.25 eV": 28, "1.5 eV": 27, "2 eV": 20, "3 eV": 12, "5 eV": 5.8}, "plasmonic_quality_−ε1/ε2_at_633_nm": 0.13, "colour_CIELAB": {"L*": 80, "a*": 1, "b*": 1, "C*": 2}, "sunlight_absorbed_by_an_opaque_piece_percent": 41, "daylight_through_a_10_nm_film_percent": 23, "width_of_hyperbolic_range_eV": 0.0, "absorption_of_a_small_sphere_in_water_um2_per_um3": {"400 to 700 nm": 17, "700 to 1350 nm": 5.0}, "mean_interband_ε2_from_800_to_2500_nm": 32}, "ground_state": {"method": "r²SCAN", "program": "dft", "energy_above_hull_meV_per_atom": 65, "magnetic_order": "none"}, "notes_on_the_results": {"notes": ["The free electrons' plasma energy is 3.84 eV (4.5 along b, 4.0 nearly perpendicular to the ab plane and 2.8 at 3° from a). The plasmon is given for light polarised in the direction in which the crystal conducts best. With the transitions between bands, the lowest plasmon lies at 10.55 eV, where that polarisation's ε₁ rises through zero and ε₂, with the free electrons' part, is 1.9.", "For light polarised in the direction in which the crystal conducts best, the ε₂ of the transitions between bands is already over 1 at 0.3 eV, the lowest energy that is looked at, so no onset is given. A clear window, in which it stays under 1 just above the plasmon, is looked for only where the plasmon lies under 5 eV.", "At 633 nm, by axis, ε is −7.7 + 20i nearly perpendicular to the ab plane, −1.6 + 20i along b and 0.81 + 23i at 5° from a. Depending on the polarisation, the reflectance runs from 55 to 62%, a contrast of 7 points.", "The absorption of a small sphere of it in water has no strong, clear peak between 0.5 and 5 eV, but rises to 65 μm² per μm³ by 5 eV. The sphere's plasmon needs ε₁ near −3.5 and a small ε₂.", "From 0.51 eV to 2.21 eV, ε₁ is negative for one polarisation and positive for another, and that is the widest of several such stretches. But to count as hyperbolic it has to be larger in size than ε₂ in both, and no such range is 0.05 eV wide. Within that stretch it comes nearest at 0.91 eV, where ε is −10 + 29i along b and 10 + 28i at 10° from a."]}, "run_times": {"this_property": ["r²SCAN single point with independent-particle optics (6 atoms, 648 k-points, 324-point k-mesh for the optics, 104 bands, k·p interpolation between the k-points): 93 s on 4 vCPUs (AMD EPYC)."]}}